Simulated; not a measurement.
{"formula": "Ca2[B3O4(OH)4]Cl", "space_group": "P2_1/c", "property": "relaxed structure and formation energy", "method": {"name": "r²SCAN", "program": "dft", "known_error": "On oxides and halides in our tests, it missed measured formation enthalpies by 0.07 eV per atom and volumes by 1% on average. Its competing phases and elements may have used any of our builds. Put on one zero, their energies agreed within 0.13 meV per atom in nine of ten, but about one magnetic run in fifty ended in another state."}, "notes": ["The hull is built from a list of measured and predicted phases of these elements, in the same method. Most of those were relaxed by a learned potential and then loosely by DFT, which in a few left the potential's cell as it was.", "The formation energy leaves out zero-point energy, which matters with so much hydrogen.", "A label such as Ca1 counts that element's sites, in the structure's order.", "Our list of phases has no other structure of this formula, so none was compared.", "The gap in r²SCAN is typically 20 to 30% too narrow, by our tests."], "values": {"formation_energy_eV_per_atom": -2.315, "energy_above_hull_meV_per_atom": 0, "cohesive_energy_eV_per_atom": 5.43, "band_gap_eV": 6.36, "gap_is_direct": false, "least_direct_gap_eV": 6.44, "density_g_per_cm3": 2.58, "volume_Å3_per_atom": 10.01, "magnetic_order": "none", "dimensions_of_bonding": 3, "is_polar": false, "nearest_neighbours_Å": {"H–O": 0.96, "B–O": 1.35, "H–Cl": 2.15, "Ca–O": 2.36}, "neighbours": {"Ca1": "8 O at 2.41 to 2.55 Å", "Ca2": "6 O at 2.36 to 2.69 Å and 2 Cl at 2.74 and 2.77 Å", "H1": "1 O at 0.96 Å, facing 1 O at 2.40 Å (O–H···O 140°)", "H2": "1 O at 0.97 Å, facing 1 Cl at 2.15 Å (O–H···Cl 170°)", "H3": "1 O at 0.97 Å, facing 1 O at 2.25 Å (O–H···O 122°)", "H4": "1 O at 0.98 Å, facing 1 O at 1.76 Å (O–H···O 162°)", "B1 and B3": "4 O at 1.44 to 1.52 Å", "B2": "3 O (1 at 1.35 and 2 at 1.39 Å)", "O1, O5, O7 and O8": "1 H at 0.96 to 0.98 Å, 1 B at 1.48 to 1.52 Å and 2 Ca at 2.38 to 2.69 Å", "O2": "2 B at 1.39 and 1.45 Å (122° apart) and 1 Ca at 2.49 Å", "O3": "1 B at 1.35 Å and 3 Ca (1 at 2.36, 1 at 2.41 and 1 at 2.50 Å)", "O4": "2 B at 1.44 and 1.46 Å (120° apart) and 2 Ca at 2.48 and 2.59 Å", "O6": "2 B at 1.39 and 1.47 Å (123° apart)", "Cl": "1 H at 2.15 Å (bonded to another atom) and 2 Ca at 2.74 and 2.77 Å (Ca–Cl–Ca 90°)"}, "shortest_distances_of_other_pairs_Å": {"Ca–B": 2.9, "Ca–Ca": 3.79}, "lowest_mixture_of_other_formulas": [{"formula": "CaB3O4(OH)3", "space_group": "P2_1/c", "share_of_atoms": 0.778, "formation_energy_eV_per_atom": -2.289, "structure_is_from": "the Materials Project"}, {"formula": "Ca(OH)Cl", "space_group": "P6_3mc", "share_of_atoms": 0.222, "formation_energy_eV_per_atom": -2.35, "structure_is_from": "the Materials Project"}], "energy_above_that_mixture_meV_per_atom": -12}, "structure": {"cell": {"a": 7.947, "b": 7.238, "c": 12.554, "beta": 93.71}, "sites": [["Ca", "4e", 0.0175, 0.1423, 0.2013], ["Ca", "4e", 0.408, 0.6586, 0.7381], ["H", "4e", 0.1562, 0.2088, 0.9065], ["H", "4e", 0.2693, 0.5433, 0.5311], ["H", "4e", 0.3261, 0.224, 0.116], ["H", "4e", 0.4507, 0.0703, 0.4184], ["B", "4e", 0.1005, 0.7272, 0.5859], ["B", "4e", 0.1701, 0.5872, 0.9285], ["B", "4e", 0.2964, 0.4989, 0.1098], ["O", "4e", 0.0559, 0.1704, 0.8652], ["O", "4e", 0.0719, 0.7207, 0.9749], ["O", "4e", 0.1617, 0.5744, 0.8213], ["O", "4e", 0.1775, 0.6255, 0.1527], ["O", "4e", 0.2109, 0.5588, 0.5964], ["O", "4e", 0.2762, 0.0226, 0.4935], ["O", "4e", 0.2824, 0.1839, 0.6627], ["O", "4e", 0.4719, 0.572, 0.1393], ["Cl", "4e", 0.3965, 0.5624, 0.3855]], "relaxed_in": "r²SCAN", "before_relaxation": {"source": "a measured one from the Crystallography Open Database", "space_group": "P2_1/c", "cell": {"a": 7.975, "b": 7.237, "c": 12.571, "beta": 93.86}, "sites": [["Ca", "4e", 0.0167, 0.1428, 0.2022], ["Ca", "4e", 0.4095, 0.6566, 0.7379], ["H", "4e", 0.142, 0.203, 0.894], ["H", "4e", 0.261, 0.542, 0.554], ["H", "4e", 0.322, 0.242, 0.141], ["H", "4e", 0.471, 0.069, 0.4], ["B", "4e", 0.0998, 0.7253, 0.5851], ["B", "4e", 0.17, 0.5873, 0.928], ["B", "4e", 0.295, 0.5006, 0.1099], ["O", "4e", 0.0577, 0.1692, 0.8673], ["O", "4e", 0.0726, 0.7227, 0.9736], ["O", "4e", 0.1626, 0.5738, 0.8207], ["O", "4e", 0.1764, 0.6274, 0.1518], ["O", "4e", 0.2098, 0.5567, 0.5957], ["O", "4e", 0.2753, 0.0223, 0.4933], ["O", "4e", 0.2812, 0.1823, 0.6628], ["O", "4e", 0.4699, 0.5736, 0.1385], ["Cl", "4e", 0.3994, 0.564, 0.3857]]}}, "measured": ["Measured at an unlisted temperature: a = 7.975 Å, b = 7.237 Å, c = 12.571 Å and β = 93.86° (Yamnova et al., Soviet Physics Crystallography 22, 356, 1977; COD 9011870). The relaxed volume is 0.5% smaller. In the measured cell, the relaxed fractional coordinates put every atom but H within 0.03 Å of its measured place, and every H within 0.35 Å. A measured place of H is often rough, above all where it was found with X-rays, which hardly see H and put it too near the atom that it is bonded to."], "notes_on_the_results": {"notes": ["DFT reaches this structure both by itself and after a learned potential has taken the relaxation's first steps. No distortion of lower symmetry was looked for, except any that an order of spins or orbitals brings, so the crystal may be unstable against one.", "Through its 8 O, Ca1 shares edges with 4 Ca and 3 B, and corners with 1 Ca and 4 B. Through its 6 O and 2 Cl, Ca2 shares edges with 4 Ca and 3 B, and corners with 1 Ca and 1 B. Through its 4 O, B1 shares edges with 3 Ca, and corners with 1 Ca and 2 B (B–O–B 120 to 122°). Through its 3 O, B2 shares an edge with 1 Ca, and corners with 2 Ca and 2 B (B–O–B 122 to 123°). Through its 4 O, B3 shares edges with 2 Ca, and corners with 2 Ca and 2 B (B–O–B 120 to 123°).", "The formation energy is relative to fcc Ca, H₂ molecules, α-rhombohedral B, O₂ molecules and Cl₂ molecules.", "The relaxed crystal is itself among the listed phases, one from the Materials Project, and the Materials Project or the COD lists a sample in its space group.", "No moments survive from a start with parallel spins.", "The band gap is indirect, from the zone-boundary point k = (0.5, 0, 0) to Γ. The least direct gap lies at Γ. Here k is in the reciprocal axes of the conventional cell."]}, "run_times": {"relaxation_and_ground_state": ["The learned potential PET-MAD, first guess at the structure, which DFT may not use (72 atoms): 28 s on 4 vCPUs (AMD EPYC).", "r²SCAN single point, 3 runs (72 atoms): from 15 s to 21 s (both of those: 18 k-points, spin-polarised) on 16 vCPUs (AMD EPYC), summing to 56 s.", "r²SCAN relaxation, 2 runs (72 atoms): 18 s (8 k-points, 8 steps) and 29 s (18 k-points, 7 steps) on 16 vCPUs (AMD EPYC).", "r²SCAN single point with band energies, 3 runs (72 atoms, 18 k-points): from 20 s (bands at 17 k-points) to 48 s (bands at 67 k-points) on 16 vCPUs (AMD EPYC), summing to 93 s.", "Together these used 54 vCPU-minutes."]}}